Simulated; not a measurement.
{"formula": "K6CdO4", "space_group": "P6_3mc", "property": "elastic stiffness", "method": {"name": "r²SCAN, from the stresses under strains of about 1% with the atoms relaxed, at 0 K", "program": "dft", "known_error": "In our tests of r²SCAN on semiconductors and insulators without moments, the bulk modulus was typically 6% from the measured one (167 crystals), and the shear modulus 4%, mostly too high (57)."}, "notes": ["The constants are the independent ones, in Voigt's notation, with x along a and y in the plane of a and b.", "The first three moduli are a polycrystal's, as Hill's means of Reuss's and Voigt's bounds, and they give the sound speeds and the Debye temperature. The hydrostatic bulk modulus is a single crystal's, in the limit of zero pressure. The minimum conductivity is Cahill's estimate of what vibrations alone would carry in the same solid fully disordered, at high temperature, and isn't the crystal's.", "An elastically stable crystal can still have unstable vibrations.", "The remaining notes are on the crystal's structure and ground state.", "The gap of an oxide of Zn, Cd, In or tetravalent Sn in r²SCAN is often half the real one."], "structure": {"cell": {"a": 8.659, "c": 6.617}, "sites": [["K", "6c", 0.1439, 0.8561, 0], ["K", "6c", 0.4634, 0.5366, 0.3311], ["Cd", "2b", "1/3", "2/3", 0.7214], ["O", "2b", "1/3", "2/3", 0.0544], ["O", "6c", 0.192, 0.808, 0.61]], "relaxed_in": "r²SCAN", "starting_structure": "a calculated one from the Materials Project"}, "values": {"bulk_modulus_GPa": 38.8, "shear_modulus_GPa": 17.3, "young_modulus_GPa": 45.1, "poisson_ratio": 0.31, "elastically_stable": true, "elastic_constants_GPa": {"C11": 62.0, "C12": 30.9, "C13": 24.9, "C33": 64.3, "C44": 17.6}, "density_g_per_cm3": 3.18, "hydrostatic_bulk_modulus_GPa": 38.8, "bulk_modulus_bounds_GPa": [38.8, 38.8], "shear_modulus_bounds_GPa": [17.2, 17.3], "universal_anisotropy_index": 0.04, "bulk_over_shear_modulus": 2.25, "young_moduli_along_x_y_z_GPa": [43.7, 43.7, 51.0], "linear_compressibilities_along_x_y_z_per_TPa": [8.32, 8.32, 9.11], "longitudinal_sound_speed_km_per_s": 4.41, "transverse_sound_speed_km_per_s": 2.33, "mean_sound_speed_km_per_s": 2.61, "debye_temperature_K": 288, "minimum_lattice_thermal_conductivity_W_per_m_K": 0.7}, "ground_state": {"method": "r²SCAN", "program": "dft", "energy_above_hull_meV_per_atom": 0, "magnetic_order": "none"}, "run_times": {"this_property": ["r²SCAN relaxation in a fixed cell for the elastic constants, 5 runs (22 atoms, 80 k-points): from 14 s (2 steps) to 47 s (4 steps) on 16 vCPUs (AMD EPYC), summing to 2.4 min."]}}